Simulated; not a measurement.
{"formula": "CuMg2GaSe4", "space_group": "I-42m", "property": "point defect", "of": {"defect": "Si on Ga's site"}, "method": {"name": "HSE06 supercell at one k-point, with the atoms held where r²SCAN left them after a search in PBEsol, and corrected for its size", "program": "VASP 6.6.1, with our DFT code for the band gap and the permittivities, and pydefect 0.10.1 for the correction"}, "notes": ["Charges from +1 to −1 were calculated, in a supercell of 48 atoms whose images lie 10.8 Å apart. There, at one mean-value k-point, away from Γ, VASP relaxed twelve defect structures with PBEsol, and then, with r²SCAN, the best at each charge that the defect held. A relaxation stops, often at its first step in the second functional, once it is predicted to gain under 4 meV more in the first or 8 meV in the second, and that gain is counted. One that runs out of steps may have up to 50 meV left. The size correction (after Kumagai and Oba) uses a static permittivity of 8.4 to 8.6 by axis.", "Only the nearest neighbours are listed, so longer bonds may be left out.", "The remaining notes are on the crystal's structure and ground state.", "r²SCAN puts Cu's and Ag's filled d levels too high, so such a compound's gap is typically 0.6 to 1.1 eV too narrow, and can close."], "caution": "Some of these results are doubtful; see the notes after them.", "values": {"host_band_gap_eV": 2.21, "stable_charges": null, "transition_levels": [{"charges": "+1/-1", "above_valence_band_eV": null, "below_conduction_band_eV": null}]}, "structure": {"cell": {"a": 5.779, "c": 11.509}, "sites": [["Cu", "2a", 0, 0, 0], ["Mg", "4d", 0, 0.5, 0.25], ["Ga", "2b", 0, 0, 0.5], ["Se", "8i", 0.2481, 0.2481, 0.3837]], "relaxed_in": "r²SCAN", "starting_structure": "a calculated one, made by putting other elements into a structure from the Materials Project or the Crystallography Open Database and relaxing it with the learned potential PET-OMat"}, "ground_state": {"method": "r²SCAN", "program": "our DFT code", "energy_above_hull_meV_per_atom": 30, "magnetic_order": "none"}, "notes_on_the_results": {"notes": ["VASP then ran HSE06 on three of the defect's structures and on the perfect cell, with the atoms held. Those are the states that were stable in r²SCAN or might become so, and the hybrid hasn't tested any other charge. The valence-band top is the perfect cell's highest level, moved by r²SCAN's step from its k-point to the true top, and the gap of 2.2 eV is HSE06's by our DFT code.", "As the Fermi level rises through the gap, the defect's charge seems to go from +1 to −1. (+1/−1) isn't settled: at a charge of 0, the search for a trapped electron found only one that has at most a quarter of its orbital on any one atom, and whose depth this method can't give. Such a carrier can still be a small polaron that one atom shares with its neighbours. By r²SCAN or r²SCAN+rVV10, with the self-interaction taken out, most that we examined had over two thirds of their orbital on seven atoms. Whatever that state's energy, the charges +1 and −1 cross 2.16 eV above the valence-band top and 0.05 eV below the conduction-band bottom, so the donor level is at least that deep. The charge of −1 may not be stable at all, since the state at a charge of 0 may lie lower.", "Counting from the valence-band top, the study from r²SCAN's energies, in the same gap, has (+1/−1) at 2.07 eV.", "At a charge of +1, it has 4 Se at 2.32 Å, where Ga had 4 Se at 2.43 Å. At a charge of −1, it has 3 Se at 2.39 to 2.46 Å and 1 Cu at 2.83 Å, where Ga had 4 Se at 2.43 Å (of which 1 Se is now 3.94 Å away), and lies 1.6 Å off the site.", "These further numbers aren't settled. By HSE06's own states, at +1, 0 and −1, (+1/0) lies 0.00 eV inside the conduction band."], "on_the_method": {"known_error": "Twenty donors' levels were 0.13 eV from measured ones on average, but the eight deeper than 0.1 eV were 0.3 off and the worst 1.2."}}, "run_times": {"this_property": ["Our DFT code, r²SCAN single point (8 atoms, 75 k-points): 12 s on 4 vCPUs (Intel Xeon Platinum 8488C).", "Our DFT code, HSE06 single point with band energies (8 atoms, 75 k-points, bands at 2 k-points): 62 s on 16 vCPUs (AMD EPYC).", "Our DFT code, r²SCAN single point with band energies (8 atoms, 5×5×5 k-mesh, bands at 4 k-points): 7 s on 4 vCPUs (Intel Xeon 6975P-C).", "Our DFT code, r²SCAN DFPT Γ-point phonons, permittivity and Born charges with their ground state (8 atoms, 147 k-points, further k-points of its own for the field's response): 2.2 min on 4 vCPUs (Intel Xeon 6975P-C).", "pydefect, finite-size charge corrections, 16 runs: 1 to 3 s each on 4 vCPUs, summing to 28 s.", "Its runs, timed or not, include those on the perfect crystal, and the semilocal search for the defect's structures."]}}